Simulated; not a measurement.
{"subject": "SiGe with Pb on 3.12% of the Si sites (7.3×10²⁰ cm⁻³)", "series": ["Dopants on 3.12% of the Si sites of SiGe (7.3×10²⁰ cm⁻³)", "Pb on Si in SiGe"], "host": {"name": "SiGe", "space_group": "F-43m", "conventional_vectors_ang": {"a": [5.547, 0.0, 0.0], "b": [0.0, 5.547, 0.0], "c": [0.0, 0.0, 5.547]}, "about": "Its lattice was relaxed beforehand in our DFT code, with r²SCAN. It's an ordered model of an alloy whose real crystals are usually disordered.", "conduction_edge_at": "0.83 of the way from Γ to X", "valence_edge_at": "Γ"}, "cell": {"about": "One neutral dopant in a periodic cell with the undoped lattice, so the dopants form an ordered array, all of them substitutional, with no pairs, clusters or compensating defects. It doesn't show whether so much can be dissolved, or how much of it would be active in a real sample. In particular, one neutral dopant can't form a negative DX centre by taking another's electron.", "formula": "Ge32Si31Pb", "nearest_dopants_apart_ang": 11.1, "vectors_ang": [[11.094, 0.0, 0.0], [0.0, 11.094, 0.0], [0.0, 0.0, 11.094]]}, "structure": {"method": "r²SCAN in VASP 6.6.1 (our patched build), on a k-mesh of 3×3×3, through Γ, with our own optimiser. PBEsol first relaxed 6 starts with no symmetry in a cell of 64 atoms: the dopant on its site, with its neighbours moved out or in, with a bond broken in either of two ways, and shaken. r²SCAN then relaxed the lowest few there, each with the symmetry that it nearly had, and the best once more with no symmetry and a bond stretched. A form with less symmetry is taken only if it's lower by about 0.03 eV. In r²SCAN, a dopant whose valence differs from the replaced atom's began with a moment, and unless one is given lost it, or was lower without it. A hybrid's own relaxation, which wasn't run, might trap a carrier that this leaves free.", "site": "Si site, beside 4 Ge", "point_group": "-43m", "keeps_the_site's_symmetry": true, "dopant's_move_ang": 0.0, "bonds_ang": ["Ge 2.614", "Ge 2.614", "Ge 2.614", "Ge 2.614"], "the_replaced_atom's_bonds_ang": ["Ge 2.402", "Ge 2.402", "Ge 2.402", "Ge 2.402"], "atoms_near_the_dopant_ang": ["Pb 0.000 0.000 0.000", "Ge -1.509 -1.509 -1.509", "Ge -1.509 1.509 1.509", "Ge 1.509 -1.509 1.509", "Ge 1.509 1.509 -1.509", "Si -0.003 2.806 2.806", "Si 0.003 2.806 -2.806", "Si 0.003 -2.806 2.806", "Si -0.003 -2.806 -2.806", "Si 2.806 -0.003 2.806", "Si 2.806 0.003 -2.806", "Si 2.806 2.806 -0.003", "Si 2.806 -2.806 0.003", "Si -2.806 0.003 2.806", "Si -2.806 -0.003 -2.806", "Si -2.806 2.806 0.003", "Si -2.806 -2.806 -0.003"]}, "lattice_strain": {"method": "r²SCAN in VASP 6.6.1 (our patched build): the doped cell's stress, less the undoped cell's and corrected for the plane waves' cutoff and the forces left on its atoms, over the host's stiffness. This is the strain that would free the cell, to first order, averaged over the dopant's orientations. It includes the free carriers' own effect. The bands below are at the undoped lattice, and the gap's further change is the undoped host's under this strain, in r²SCAN.", "known_error": "Against measured lattices, for 17 dopants in Si, Ge, diamond, GaAs, GaSb and two oxides, the median error in the strain over the dopants' density was 0.25 Å³, or 9%, with every sign right, which passed our check. In those oxides, Nb's in SrTiO₃ was 1% too large, and Sn's in In₂O₃ 37% too small. It has no layered host.", "mean_linear_strain_percent": 0.388, "linear_strain_over_the_dopants'_density_ang3": 5.29, "gap's_further_change_eV": 0.018}, "bands": {"method": "Each method is a self-consistent run in VASP 6.6.1 (our patched build) on the structure above, with a Gaussian smearing of 0.08 eV and no spin–orbit coupling. Our own script unfolds its orbitals by projecting them on the host's Bloch states. A doped cell's band edge is where most of the weight of the host's edge state has gone, so the dopant's own states may lie in the gap beyond it. Where the dopant splits degenerate states, an edge or valley is the mean of those that fold onto one k-point of the cell. Changes are from the same cell with no dopant, and an edge's own shift is against the mean potential at the cores of the host's atoms beyond the dopant's neighbours. A share on an atom is that of the weight within all the atoms' spheres. Carriers count as free where over half of their orbital (or 35%, if that gives a whole number of them) lies on the host's few states nearest the edge, or nearly all on its nearest dozen, and the edge itself holds some. Two filled orbitals that share one such state evenly count as one. The plane waves reach 330 eV, with the PAW files Ge_GW, Pb_d_GW and Si_GW. HSE06 takes Pb_d for the dopant. The array folds host states near the conduction edge onto each other, and the dopant's self-consistent potential mixes them. The scattering potential is the root-mean-square matrix element between those that first become nearly level, about 0.04 eV from the edge and 0.57 Å⁻¹ apart, times the cell's volume. Where a second band is nearly level at the same wavevector, the mean includes the element with it too, which may be zero by symmetry. In the Born approximation the rate of scattering between them goes as its square. It isn't a mobility, and says nothing of scattering between other states. It's left out where the dopant mixes them strongly with further levels.", "known_error": "For 11 isovalent dopants in tetrahedral hosts and In₂O₃, HSE06's change of gap, with the lattice free, always had the measured sign, and a median error of 0.02 eV, or 18% (15 to 34% in the meta-GGAs). It missed our check on the differences between one host's dopants. In our tests on F in ZnO and Al in Si, a cutoff of 620 eV with finer grids moved the meta-GGAs' change of gap, Fermi level and mass by at most 1%. For Al in 54 atoms of Si, a finer k-mesh moved HSE06's by 3%, 1% and under 1%. The array's shape matters. For 147 dopants in two shapes of cell, scaled to one concentration, r²SCAN's change of gap differed by a median of 0.012 eV (28% of it), and for one in ten by over 0.04 eV, or more than its own size.", "HSE06, a screened hybrid": {"k_mesh": "2×2×2, shifted off Γ", "spin": "It was run without spin.", "outcome": "It gives no free carriers.", "undoped_gap_eV": 1.091, "gap_change_eV": -0.069, "conduction_edge": {"shift_eV": -0.006, "weight_kept_percent": 95, "on_the_dopant_percent": 1.8}, "valence_edge": {"shift_eV": 0.063, "weight_kept_percent": 95, "on_the_dopant_percent": 4.0}, "gap_between_the_cell's_filled_and_empty_bands_at_the_k_points_run_eV": 1.023, "next_valleys": [{"band": "conduction", "at": "L", "from_the_edge_when_undoped_eV": 0.427, "change_eV": 0.007}], "conduction_band_at_the_level_that_one_electron_for_each_dopant_would_reach": {"slope_over_the_undoped_band's": 1.0, "at_each_pair_of_k_points": [0.98, 0.98, 1.02, 1.0], "with_only_the_seven_nearest_put_down_to_the_array": 1.0, "with_the_array's_own_slowing": 0.98, "weight_kept_percent": 94, "on_the_dopant_percent": 1.9, "mostly_in_its_shell": "s", "on_the_replaced_atom_when_undoped_percent": 1.5}, "scattering_potential_for_electrons_eV_ang3": 39.0}, "r²SCAN, a meta-GGA": {"k_mesh": "6×6×6, shifted off Γ", "spin": "It was run without spin.", "outcome": "It gives no free carriers.", "undoped_gap_eV": 0.774, "gap_change_eV": -0.064, "conduction_edge": {"shift_eV": -0.006, "weight_kept_percent": 93, "on_the_dopant_percent": 1.9}, "valence_edge": {"shift_eV": 0.058, "weight_kept_percent": 96, "on_the_dopant_percent": 3.8}, "gap_between_the_cell's_filled_and_empty_bands_at_the_k_points_run_eV": 0.71, "next_valleys": [{"band": "conduction", "at": "L", "from_the_edge_when_undoped_eV": 0.421, "change_eV": 0.006}], "conduction_band_at_the_level_that_one_electron_for_each_dopant_would_reach": {"slope_over_the_undoped_band's": 1.0, "at_each_pair_of_k_points": [0.98, 0.98, 1.02, 1.0], "with_only_the_seven_nearest_put_down_to_the_array": 0.99, "with_the_array's_own_slowing": 0.98, "weight_kept_percent": 93, "on_the_dopant_percent": 2.0, "mostly_in_its_shell": "s", "on_the_replaced_atom_when_undoped_percent": 1.5}, "scattering_potential_for_electrons_eV_ang3": 43.0}, "TASK, a meta-GGA made for band gaps": {"k_mesh": "6×6×6, shifted off Γ", "spin": "It was run without spin.", "outcome": "It gives no free carriers.", "undoped_gap_eV": 1.105, "gap_change_eV": -0.077, "conduction_edge": {"shift_eV": -0.015, "weight_kept_percent": 88, "on_the_dopant_percent": 2.0, "split_between": [{"shift_eV": -0.015, "weight_percent": 88}, {"shift_eV": 0.127, "weight_percent": 10}]}, "valence_edge": {"shift_eV": 0.063, "weight_kept_percent": 96, "on_the_dopant_percent": 3.8}, "gap_between_the_cell's_filled_and_empty_bands_at_the_k_points_run_eV": 1.026, "next_valleys": [{"band": "conduction", "at": "L", "from_the_edge_when_undoped_eV": 0.541, "change_eV": 0.001}], "conduction_band_at_the_level_that_one_electron_for_each_dopant_would_reach": {"slope_over_the_undoped_band's": 1.0, "at_each_pair_of_k_points": [0.97, 0.98, 1.02, 1.0], "with_only_the_seven_nearest_put_down_to_the_array": 0.99, "with_the_array's_own_slowing": 0.98, "weight_kept_percent": 90, "on_the_dopant_percent": 2.3, "mostly_in_its_shell": "s", "on_the_replaced_atom_when_undoped_percent": 1.5}, "scattering_potential_for_electrons_eV_ang3": 57.0}, "LAK, a meta-GGA made for gaps and bonding": {"k_mesh": "6×6×6, shifted off Γ", "spin": "It was run without spin.", "outcome": "It gives no free carriers.", "undoped_gap_eV": 1.112, "gap_change_eV": -0.084, "conduction_edge": {"shift_eV": -0.009, "weight_kept_percent": 91, "on_the_dopant_percent": 2.0, "split_between": [{"shift_eV": -0.009, "weight_percent": 91}, {"shift_eV": 0.118, "weight_percent": 7}]}, "valence_edge": {"shift_eV": 0.075, "weight_kept_percent": 94, "on_the_dopant_percent": 4.5}, "gap_between_the_cell's_filled_and_empty_bands_at_the_k_points_run_eV": 1.028, "next_valleys": [{"band": "conduction", "at": "L", "from_the_edge_when_undoped_eV": 0.451, "change_eV": 0.003}], "conduction_band_at_the_level_that_one_electron_for_each_dopant_would_reach": {"slope_over_the_undoped_band's": 1.0, "at_each_pair_of_k_points": [0.98, 0.98, 1.02, 1.0], "with_only_the_seven_nearest_put_down_to_the_array": 0.99, "with_the_array's_own_slowing": 0.98, "weight_kept_percent": 92, "on_the_dopant_percent": 2.2, "mostly_in_its_shell": "s", "on_the_replaced_atom_when_undoped_percent": 1.5}, "scattering_potential_for_electrons_eV_ang3": 44.0}, "agreement": "The methods agree on the number of free carriers. At the undoped lattice the gap narrows in HSE06, r²SCAN, TASK and LAK."}, "run_times": ["PBEsol relaxation of a doped cell in VASP, 6 runs (64 atoms): 194 to 347 s each on 8 vCPUs (AMD EPYC).", "r²SCAN relaxation of a doped cell in VASP (64 atoms): 271 s on 16 vCPUs (AMD EPYC).", "r²SCAN relaxation of a doped cell in VASP (64 atoms): 1,657 s on 32 vCPUs (AMD EPYC).", "r²SCAN stress of the doped cell in VASP (64 atoms): 540 s on 16 vCPUs (AMD EPYC).", "r²SCAN stress of the undoped cell in VASP (64 atoms): 574 s on 16 vCPUs (AMD EPYC).", "r²SCAN bands of the doped cell in VASP (64 atoms): 644 s on 16 vCPUs (AMD EPYC).", "r²SCAN bands of the undoped cell in VASP (64 atoms): 574 s on 16 vCPUs (AMD EPYC).", "TASK bands of the doped cell in VASP (64 atoms): 608 s on 16 vCPUs (AMD EPYC).", "TASK bands of the undoped cell in VASP (64 atoms): 514 s on 16 vCPUs (AMD EPYC).", "LAK bands of the doped cell in VASP (64 atoms): 657 s on 16 vCPUs (AMD EPYC).", "LAK bands of the undoped cell in VASP (64 atoms): 354 s on 16 vCPUs (AMD EPYC).", "HSE06 bands of the doped cell in VASP (64 atoms): 1,688 s on 32 vCPUs (AMD EPYC).", "HSE06 bands of the undoped cell in VASP (64 atoms): 912 s on 32 vCPUs (AMD EPYC)."]}